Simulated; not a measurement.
{"formula": "RbCuPuTe2Se", "space_group": "P2_1/m", "property": "relaxed structure and formation energy", "method": {"name": "r²SCAN+rVV10", "program": "dft", "known_error": "On compounds of Pa to Cm in our tests, with or without rVV10, it missed over 50 measured formation enthalpies by 0.07 to 0.08 eV per atom and 147 volumes by 2.2% on average."}, "notes": ["The values with spin–orbit coupling rest on a further run, with no atom moved and the spins started along c. All the others leave it out. With Pa to Cm we haven't tested the coupling's effect on the formation energy against measurement, and it can differ much between functionals and between programs.", "The hull is built from a list of measured and predicted phases of these elements, in the same method. Most of those were relaxed by a learned potential and then loosely by DFT, which in a few left the potential's cell as it was.", "In our tests the cohesive energies of 22 transition metals missed by 0.4 eV per atom on average, and a compound carries its elements' errors in proportion.", "In our tests the cohesive energies of Th to Cm missed by up to 1 eV per atom.", "The density takes Pu's mass number as 244.", "The states at the Fermi level are averaged over about 0.1 eV.", "A label such as Te1 counts that element's sites, in the structure's order.", "Our list of phases has no other structure of this formula, so none was compared.", "A partly filled 5f shell has several states in r²SCAN, and a calculation can end in one that is up to 0.1 eV per atom above the lowest, with another gap and another ranking of the magnetic orders. In our tests, r²SCAN's volumes for metals with moments on plutonium ran from 6% too small to 10% too large.", "The moments on plutonium are the spins alone, without the orbital moment, which opposes the spin and is usually as large or larger. The real moments on plutonium, and their order, may be quite different, and in many such metals they vanish. With five 5f electrons plutonium's real moment is about 1 μB at most, and with six it is zero, so a larger spin here doesn't mean a larger real moment.", "Plutonium has no stable isotope, so this crystal is radioactive.", "DFT can miss strong correlation in the 5f bands of plutonium, so the real states at the Fermi level may be quite different.", "r²SCAN+rVV10 can give a metal moments that are too large, or that the real one lacks, and can choose the wrong order."], "caution": "Some of these results are doubtful; see the notes after them.", "values": {"formation_energy_eV_per_atom": -1.103, "energy_above_hull_meV_per_atom": 27, "cohesive_energy_eV_per_atom": 3.83, "band_gap_eV": 0.0, "states_at_fermi_level_per_eV_per_atom": 0.4, "unenhanced_sommerfeld_coefficient_mJ_per_K2_per_mol_of_atoms": 0.95, "density_g_per_cm3": 6.25, "volume_Å3_per_atom": 32.22, "magnetic_order": "antiferromagnetic", "kind_of_order_is_decided_in_this_method": false, "net_moment_μB_per_formula_unit": 0.0, "formation_energy_with_spin_orbit_eV_per_atom": -1.105, "band_gap_with_spin_orbit_eV": 0.0, "states_at_fermi_level_with_spin_orbit_per_eV_per_atom": 0.44, "dimensions_of_bonding": 3, "is_polar": false, "nearest_neighbours_Å": {"Cu–Te": 2.61, "Pu–Se": 2.86, "Rb–Se": 3.44}, "neighbours": {"Rb": "2 Se at 3.44 Å and 5 Te (2 at 3.62, 2 at 3.69 and 1 at 3.78 Å)", "Cu": "4 Te (1 at 2.61, 2 at 2.63 and 1 at 2.65 Å) and 2 Cu at 2.83 Å [CuTe₄ tetrahedron, angles 102 to 115°]", "Pu": "3 Se (1 at 2.86 and 2 at 2.88 Å) and 3 Te (2 at 3.05 and 1 at 3.06 Å) [PuSe₃Te₃ octahedron, angles 85 to 94°]", "Te1": "1 Cu at 2.65 Å, 2 Pu at 3.05 Å and 3 Rb (2 at 3.62 and 1 at 3.78 Å)", "Te2": "3 Cu (1 at 2.61 and 2 at 2.63 Å), 1 Pu at 3.06 Å and 2 Rb at 3.69 Å", "Se": "3 Pu (1 at 2.86 and 2 at 2.88 Å) and 2 Rb at 3.44 Å"}, "shortest_distances_of_other_pairs_Å": {"Cu–Pu": 3.62}, "lowest_mixture_of_other_formulas": [{"formula": "RbCu2Te2", "space_group": "I4/mmm", "share_of_atoms": 0.417, "formation_energy_eV_per_atom": -0.502, "structure_is_from": "OQMD"}, {"formula": "Pu2Se3", "space_group": "Pnma", "share_of_atoms": 0.278, "formation_energy_eV_per_atom": -1.929, "structure_is_from": "the Materials Project"}, {"formula": "RbPuTe2", "space_group": "R-3m", "share_of_atoms": 0.2, "formation_energy_eV_per_atom": -1.453, "structure_is_by_analogy": true}, {"formula": "Rb2Te3", "space_group": "Pnma", "share_of_atoms": 0.083, "formation_energy_eV_per_atom": -0.872, "structure_is_from": "the Materials Project"}, {"formula": "PuTe3", "space_group": "Cmcm", "share_of_atoms": 0.022, "formation_energy_eV_per_atom": -0.963, "structure_is_from": "the Materials Project"}], "energy_above_that_mixture_meV_per_atom": 27}, "structure": {"cell": {"a": 9.559, "b": 4.188, "c": 10.24, "beta": 109.43}, "sites": [["Rb", "2e", 0.2673, 0.25, 0.2557], ["Cu", "2e", 0.4253, 0.25, 0.9112], ["Pu", "2e", 0.8265, 0.25, 0.3511], ["Te", "2e", 0.405, 0.25, 0.6469], ["Te", "2e", 0.7119, 0.25, 0.0343], ["Se", "2e", 0.9654, 0.25, 0.6453]], "relaxed_in": "r²SCAN+rVV10", "before_relaxation": {"source": "a calculated one from the Open Quantum Materials Database", "space_group": "P2_1/m", "cell": {"a": 9.269, "b": 4.251, "c": 10.64, "beta": 111.33}, "sites": [["Rb", "2e", 0.2401, 0.25, 0.2327], ["Cu", "2e", 0.4213, 0.25, 0.904], ["Pu", "2e", 0.8226, 0.25, 0.3532], ["Te", "2e", 0.4138, 0.25, 0.6521], ["Te", "2e", 0.7227, 0.25, 0.0467], ["Se", "2e", 0.9685, 0.25, 0.6382]]}}, "notes_on_the_results": {"notes": ["DFT reaches this structure both by itself and after a learned potential has taken the relaxation's first steps. No distortion of lower symmetry was looked for, except any that an order of spins or orbitals brings, so the crystal may be unstable against one.", "Through its 4 Te, Cu shares edges with 2 Cu and 2 Pu, and corners with 2 Cu (Cu–Te–Cu 106°) and 1 Pu. Through its 3 Te and 3 Se, Pu shares edges with 2 Cu and 4 Pu, and a corner with 1 Cu. That count leaves out Rb.", "The formation energy is relative to bcc Rb, fcc Cu, distorted δ-Pu (not its usual form, antiferromagnetic in r²SCAN+rVV10, unlike the real metal), trigonal Te and trigonal Se.", "The magnetic order is undecided, since the lowest states are too close to rank with confidence."]}, "run_times": {"relaxation_and_ground_state": ["The learned potential PET-OMat, first guess at the structure, which DFT may not use (12 atoms): 11 s on 4 vCPUs (Intel Xeon).", "r²SCAN+rVV10 single point, 2 runs (12 atoms, 24 k-points, spin-polarised): 2.7 to 3.8 min each on 4 vCPUs (Intel Xeon).", "r²SCAN+rVV10 single point, 17 runs (spin-polarised): from 80 s (24 atoms, 48 k-points, light settings) to 22 min (24 atoms, 144 k-points) on 16 vCPUs, summing to 87 min.", "r²SCAN+rVV10 single point, 2 runs (48 atoms, spin-polarised): 47 min (27 k-points, light settings) and 62 min (72 k-points) on 32 vCPUs.", "r²SCAN+rVV10 relaxation, with its SCF unconverged, 2 runs (spin-polarised): 9.3 min (12 atoms, 120 k-points, 1 step) and 27 min (48 atoms, 28 k-points) on 16 vCPUs (Intel Xeon).", "r²SCAN+rVV10 relaxation, 2 runs (spin-polarised): 20 min (12 atoms, 120 k-points, 8 steps) and 2.7 h (48 atoms, 28 k-points, 6 steps) on 32 vCPUs (Intel Xeon).", "r²SCAN+rVV10 relaxation, 4 runs (spin-polarised): from 6.0 min (12 atoms, 48 k-points, 7 steps) to 22 min (24 atoms, 60 k-points, 4 steps) on 16 vCPUs (Intel Xeon), summing to 49 min.", "r²SCAN+rVV10 single point, with its SCF unconverged (48 atoms, 72 k-points, spin-polarised): 25 min on 32 vCPUs (Intel Xeon).", "r²SCAN+rVV10 single point with band energies (24 atoms, 144 k-points, bands at 109 k-points, spin-polarised): 18 min on 16 vCPUs (Intel Xeon).", "r²SCAN+rVV10 single point with density of states (24 atoms, 30 k-points, 240-point k-mesh for the density of states, spin-polarised): 6.9 min on 16 vCPUs (Intel Xeon).", "r²SCAN+rVV10+SOC single point with density of states (24 atoms, 30 k-points, 240-point k-mesh for the density of states): 82 min on 16 vCPUs (Intel Xeon).", "Together these used 244 vCPU-hours."]}}